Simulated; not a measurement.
{"formula": "SrMg14CoO16", "space_group": "Pmmm", "property": "relaxed structure and formation energy", "method": {"name": "r²SCAN+U (U = 2.3 eV on Co)", "program": "dft", "known_error": "On oxides and halides with a U in our tests, it missed measured formation enthalpies by 0.03 eV per atom and volumes by 1% on average. Its competing phases and elements may have used any of our builds. Put on one zero, their energies agreed within 0.13 meV per atom in nine of ten, but about one magnetic run in fifty ended in another state."}, "notes": ["A learned potential took the relaxation's first steps, and DFT finished it. No distortion of lower symmetry was looked for, except any that an order of spins or orbitals brings, so the crystal may be unstable against one.", "The hull is built from a list of measured and predicted phases of these elements, in the same method. Most of those were relaxed by a learned potential and then loosely by DFT, which in a few left the potential's cell as it was.", "The energies of the metals with a U, and of O₂, F₂ and Cl₂, each have a shift that is fitted to measured formation enthalpies.", "A label such as Mg1 counts that element's sites, in the structure's order.", "The formation energy is relative to fcc Sr (ferromagnetic in r²SCAN, unlike the real metal; the moments lower that metal by about 8 meV per Sr atom), hcp Mg, Co's fitted energy and O₂'s fitted energy.", "In our tests on oxides, the gap in r²SCAN with a U missed measured ones by 0.5 eV on average, and was about as often too wide as too narrow.", "r²SCAN+U can choose the wrong magnetic order, or give one to a crystal that really has none."], "caution": "Some of these results are doubtful; see the notes after them.", "values": {"formation_energy_eV_per_atom": -2.837, "energy_above_hull_meV_per_atom": 99, "band_gap_eV": 3.33, "density_g_per_cm3": 3.88, "volume_Å3_per_atom": 9.94, "magnetic_order": "antiferromagnetic", "kind_of_order_is_decided_in_this_method": true, "net_moment_μB_per_formula_unit": 0.0, "dimensions_of_bonding": 3, "is_polar": false, "nearest_neighbours_Å": {"Co–O": 1.96, "Mg–O": 1.96, "Sr–O": 2.17}, "neighbours": {"Sr": "6 O (2 at 2.17, 2 at 2.31 and 2 at 2.33 Å) [SrO₆ octahedron]", "Mg1 and Mg2": "6 O at 1.96 to 2.17 Å [MgO₆ octahedron, uneven bonds]", "Mg3, Mg4, Mg5, Mg6 and Mg7": "6 O at 2.05 to 2.23 Å [MgO₆ octahedron, angles 86 to 97°]", "Co": "6 O (2 at 1.96, 2 at 2.17 and 2 at 2.22 Å) [CoO₆ octahedron, uneven bonds]", "O1": "2 Sr at 2.17 Å and 4 Mg (2 at 2.22 and 2 at 2.23 Å)", "O2, O4, O6 and O9": "6 Mg at 2.06 to 2.17 Å", "O3": "4 Mg (2 at 2.05 and 2 at 2.15 Å) and 2 Co at 2.17 Å", "O5": "1 Co at 1.96 Å, 4 Mg (2 at 2.17 and 2 at 2.20 Å) and 1 Sr at 2.31 Å", "O7": "5 Mg (1 at 1.96, 2 at 2.17 and 2 at 2.19 Å) and 1 Sr at 2.33 Å", "O8": "5 Mg (1 at 2.07, 2 at 2.08 and 2 at 2.17 Å) and 1 Co at 2.22 Å"}, "shortest_distances_of_other_pairs_Å": {"Mg–Mg": 2.95, "Mg–Co": 2.99, "Sr–Mg": 3.1}, "lowest_mixture_of_other_formulas": [{"formula": "MgO", "space_group": "Fm-3m", "share_of_atoms": 0.875, "formation_energy_eV_per_atom": -3.047, "structure_is_from": "the Materials Project"}, {"formula": "SrCoO2", "space_group": "Cmcm", "share_of_atoms": 0.125, "formation_energy_eV_per_atom": -2.158, "structure_is_from": "our own calculations"}], "energy_above_that_mixture_meV_per_atom": 99}, "structure": {"cell": {"a": 4.344, "b": 8.541, "c": 8.575}, "sites": [["Sr", "1a", 0, 0, 0], ["Mg", "1c", 0, 0, 0.5], ["Mg", "1g", 0, 0.5, 0.5], ["Mg", "2o", 0.5, 0.2599, 0], ["Mg", "2p", 0.5, 0.2517, 0.5], ["Mg", "2s", 0.5, 0, 0.2598], ["Mg", "2t", 0.5, 0.5, 0.2507], ["Mg", "4u", 0, 0.2561, 0.2565], ["Co", "1e", 0, 0.5, 0], ["O", "1b", 0.5, 0, 0], ["O", "1d", 0.5, 0, 0.5], ["O", "1f", 0.5, 0.5, 0], ["O", "1h", 0.5, 0.5, 0.5], ["O", "2m", 0, 0.2706, 0], ["O", "2n", 0, 0.2537, 0.5], ["O", "2q", 0, 0, 0.2718], ["O", "2r", 0, 0.5, 0.2592], ["O", "4v", 0.5, 0.2504, 0.2496]], "relaxed_in": "r²SCAN+U (U = 2.3 eV on Co)", "before_relaxation": {"source": "a calculated one from the Materials Project", "space_group": "Pmmm", "cell": {"a": 4.394, "b": 8.623, "c": 8.683}, "sites": [["Sr", "1a", 0, 0, 0], ["Mg", "1c", 0, 0, 0.5], ["Mg", "1g", 0, 0.5, 0.5], ["Mg", "2o", 0.5, 0.2593, 0], ["Mg", "2p", 0.5, 0.2517, 0.5], ["Mg", "2s", 0.5, 0, 0.2598], ["Mg", "2t", 0.5, 0.5, 0.2507], ["Mg", "4u", 0, 0.2567, 0.2564], ["Co", "1e", 0, 0.5, 0], ["O", "1b", 0.5, 0, 0], ["O", "1d", 0.5, 0, 0.5], ["O", "1f", 0.5, 0.5, 0], ["O", "1h", 0.5, 0.5, 0.5], ["O", "2m", 0, 0.2714, 0], ["O", "2n", 0, 0.2534, 0.5], ["O", "2q", 0, 0, 0.2714], ["O", "2r", 0, 0.5, 0.26], ["O", "4v", 0.5, 0.2502, 0.249]]}}, "notes_on_the_results": {"notes": ["Through its 6 O, Sr shares edges with 12 Mg, and corners with 2 Sr (Sr–O–Sr 180°), 2 Mg and 2 Co. Through its 6 O, each Mg shares edges with 0 to 2 Sr, 8 to 12 Mg and 0 to 2 Co, and corners with 0 to 2 Sr, 4 to 6 Mg (Mg–O–Mg 173 to 180°) and 0 to 2 Co. Through its 6 O, Co shares edges with 12 Mg, and corners with 2 Sr, 2 Mg and 2 Co (Co–O–Co 180°).", "Another structure of this formula, one from the Materials Project in space group P4/mmm, lies 1 meV per atom above the crystal, which counts as a tie, and has nearly the same volume.", "Occupations of the d shells' natural orbitals, out of 1 for each spin, with U = 2.3 eV on Co: Co, majority 1.00 × 4, 0.99 and minority 0.99 × 2, 0.17, 0.10, 0.05.", "The electrons with a U may settle in several states, and this is the lowest that a search found in this cell. The orbitals with a U have less symmetry than the starting structure, and the atoms were free to follow.", "Whether the band gap is direct is left open, since the calculated cell, of 64 atoms, is nearly 32 copies of a smaller one, whose bands it folds together."]}, "run_times": {"relaxation_and_ground_state": ["The learned potential PET-OMat, first guess at the structure, which DFT may not use (32 atoms): 9 s on 4 vCPUs (AMD EPYC).", "r²SCAN+U single point (32 atoms, 32 k-points, spin-polarised): 46 s on 4 vCPUs (AMD EPYC).", "r²SCAN+U search for the lowest filling of the orbitals (32 atoms, 8 k-points, spin-polarised, light settings): 5.4 min on 4 vCPUs (AMD EPYC).", "r²SCAN+U search for the lowest filling of the orbitals (64 atoms, 6 k-points, spin-polarised, light settings): 29 s on 16 vCPUs (AMD EPYC).", "r²SCAN+U single point, 7 runs (32 atoms): from 10 s (20 k-points, light settings) to 41 s (32 k-points, spin-polarised) on 4 vCPUs, summing to 2.4 min.", "r²SCAN+U single point, 10 runs (spin-polarised): from 13 s to 19 s (both of those: 64 atoms, 12 k-points, light settings) on 16 vCPUs, summing to 2.5 min.", "r²SCAN+U relaxation, 4 runs (spin-polarised): from 19 s (32 atoms, 45 k-points, 4 steps) to 2.2 min (64 atoms, 72 k-points, 4 steps) on 16 vCPUs, summing to 3.4 min.", "r²SCAN+U single point with band energies, 2 runs (64 atoms, 72 k-points, spin-polarised): 92 s (bands at 43 k-points) and 1.9 min (bands at 61 k-points) on 16 vCPUs (AMD EPYC).", "Together these used 3.2 vCPU-hours."]}}